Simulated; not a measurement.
{"formula": "VMn2CoIr2Ga2", "space_group": "P-4m2", "property": "magnetocrystalline anisotropy and orbital moments", "method": {"name": "r²SCAN with spin–orbit coupling, in the projected form, by second variation, summed by tetrahedra, without the spins' canting", "program": "dft", "known_error": "On 20 ferromagnetic metals in our tests, given their measured structures and orders, it had the measured easy direction for 16 and the anisotropy constant within a factor of two for 10, but another order can reverse its sign. r²SCAN has no unique form for spins that can tilt. On 60 random magnets with small cells, in the DFT code but with smearing, older PAW data and coarser k-meshes, the spin–orbit part in its multicollinear form, which we trust less, differed from the projected form's by a median of 21%, and had the other sign for 6."}, "notes": ["With so heavy an element, second variation can be a third off a self-consistent result.", "The anisotropy is for 0 K, and includes the dipolar energy. We haven't tested the orbital moments against measurements.", "An element's sites are numbered as they come in the structure.", "The remaining notes are on the crystal's structure and ground state.", "r²SCAN can give a metal moments that are too large, or that the real one lacks, and can choose the wrong order."], "values": {"anisotropy_constant_MJ_per_m3": -0.79, "anisotropy_energy_meV_per_magnetic_atom": -0.13, "easy_plane_at_right_angles_to": "c", "direction_is_clear_of_the_k_point_error": true, "field_that_turns_it_out_of_the_plane_T": 3.7, "spin_magnetisation_T": 0.54, "orbital_moments_μB": {"spins along c": {"V": 0.009, "Mn": 0.052, "Co": 0.015, "Ir1": 0.049, "Ir2": -0.057, "Ga": 0.002}, "spins along [110]": {"V": 0.018, "Mn": 0.053, "Co": 0.024, "Ir1": 0.061, "Ir2": -0.051, "Ga": 0.002}}}, "structure": {"cell": {"a": 4.217, "c": 6.021}, "sites": [["V", "1a", 0, 0, 0], ["Mn", "2g", 0, 0.5, 0.2522], ["Co", "1c", 0.5, 0.5, 0.5], ["Ir", "1b", 0.5, 0.5, 0], ["Ir", "1d", 0, 0, 0.5], ["Ga", "2g", 0, 0.5, 0.734]], "relaxed_in": "r²SCAN", "starting_structure": "a calculated one from the Open Quantum Materials Database"}, "ground_state": {"method": "r²SCAN", "program": "dft", "energy_above_hull_meV_per_atom": 0, "magnetic_order": "ferrimagnetic"}, "notes_on_the_results": {"notes": ["In the calculated order, spins are parallel out to 2.58 Å, and opposed in all of the Mn–V pairs at 2.60 Å. The real crystal's pattern can be another.", "Spin–orbit coupling is added to the collinear state by second variation. In r²SCAN the spin moments within atomic spheres are V −2.25, Mn 3.29, Co 1.35, Ir2 0.09, Ga −0.04 μB. The magnetic atoms are taken to be those of V, Mn and Co.", "The spins lie in the plane at right angles to c. Along c they cost 0.132 meV per magnetic atom more, so K = −0.79 MJ/m³, to within about 0.24 from the k-points and how they are summed. Within the plane, [110] is easier than a by 0.042 meV per magnetic atom.", "In meV per magnetic atom, the energy along [110] less that along c is made of −0.103 from spin–orbit coupling in second variation with smearing, −0.021 from removing the smearing and −0.008 from the dipolar fields between the atoms (without a sample's shape). Half the change in each element's spin–orbit energy is V −0.031, Mn +0.004, Co +0.024, Ir −0.085, Ga +0.000. That splits what two elements cause together equally between them, and would add up to the first part if second order were exact.", "Orbital moments are means over a site's atoms, projected on orthogonalised (Löwdin) atomic orbitals, in second variation, and positive where parallel to the atom's spin.", "As a magnet it has no easy axis, and so no magnetic hardness.", "The dipolar part is summed over the spin density of the run without spin–orbit coupling. It leaves out each atom's field on itself, taking an atom to be all the points that lie nearest to it.", "In its projected form, r²SCAN sees the spin density only along the direction that is being tested, so a tilt of the spins away from that direction has no exchange field. Symmetry lets the spins cant when they lie along some of these directions. The projected form leaves out the energy of that canting, which can exceed the whole anisotropy, and reverse its sign.", "The finest k-mesh has 11,664 points. The directions' energies are summed on it by tetrahedra, which have no smearing but converge more slowly with the k-mesh. The density, the spin and orbital moments and the elements' shares have a Gaussian smearing of 0.1 eV. The PAW data and the cutoff, of 627 eV, are the defaults of the DFT code."]}, "run_times": {"this_property": ["r²SCAN single point (8 atoms, 432 k-points, spin-polarised): 47 s on 4 vCPUs (Intel Xeon).", "NumPy and SciPy, dipolar sum over the spin density: 5 s on 4 vCPUs (Intel Xeon).", "r²SCAN single point with force-theorem magnetic anisotropy, continued from the converged state, 2 runs (8 atoms, 432 k-points, spin-polarised): 23 min (3,456-point k-mesh for the non-self-consistent bands) and 39 min (11,664-point k-mesh for the non-self-consistent bands) on 4 vCPUs (Intel Xeon).", "Together these used 4.2 vCPU-hours."]}}